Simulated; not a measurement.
{"formula": "K2SnSe3", "space_group": "P-1", "property": "surface energy and band edges", "of": {"face": "(1 1 0)", "termination": "K, with Se at 0.34 Å beneath it as cut"}, "method": {"name": "r²SCAN+rVV10 on a slab, with HSE06 for the band edges that are marked so", "program": "dft", "known_error": "In our tests on ten faces, ionisation energies were on average 0.4 eV off in HSE06 and 0.8 in r²SCAN, and up to 1.1 and 1.7 too low (MgO), and seven faces' affinities 0.3 and 0.4 eV off on average, and up to 0.9 and 1.2; the surface energy is untested."}, "notes": ["The cut breaks 11.6 K–Se (3.38 to 3.50 Å) bonds per nm², for the two new faces together.", "The slab is bare and stoichiometric. A learned potential (PET-OMat) chose its cut and starting positions, from which r²SCAN+rVV10 relaxed it, with its middle held. A reconstruction may have been missed.", "The values leave out spin–orbit coupling.", "The remaining notes are on the crystal's structure and ground state.", "A real form can lie above another if it is made at high pressure or temperature. DFT can also misrank two forms, as r²SCAN puts rutile above anatase, and hcp Co above bcc.", "The gap in r²SCAN+rVV10 is typically 20 to 30% too narrow, by our tests."], "caution": "The crystal's structure or ground state is in some doubt; see the notes after the results.", "values": {"surface_energy_J_per_m2": 0.22, "ionisation_energy_eV": 4.97, "electron_affinity_eV": 2.87, "ionisation_energy_hse06_eV": 5.26, "electron_affinity_hse06_eV": 2.65, "gap_at_face_eV": 2.09, "tensile_surface_stress_averaged_over_directions_N_per_m": 0.1, "outer_atoms_move_out_from_slab_middle_A": {"K": -0.26}}, "structure": {"cell": {"a": 6.83, "b": 7.545, "c": 8.573, "alpha": 75.65, "beta": 75.42, "gamma": 67.86}, "sites": [["K", "2i", 0.1094, 0.2087, 0.1071], ["K", "2i", 0.3673, 0.5247, 0.3121], ["Sn", "2i", 0.3464, 0.065, 0.6908], ["Se", "2i", 0.1438, 0.4097, 0.7123], ["Se", "2i", 0.2698, 0.9448, 0.4578], ["Se", "2i", 0.3616, 0.8067, 0.9356]], "relaxed_in": "r²SCAN+rVV10", "starting_structure": "a calculated one from the Materials Project", "slab": {"atoms": 36, "thickness_A": 17.0, "surface_cell": {"a": 8.04, "b": 8.57, "gamma": 88.9}}}, "ground_state": {"method": "r²SCAN+rVV10", "program": "dft", "energy_above_hull_meV_per_atom": 8, "magnetic_order": "none"}, "notes_on_the_results": {"notes": ["The remaining notes are on the crystal's structure and ground state.", "The crystal lies 8 meV per atom above another structure of this formula, one built by analogy with a form of K₂SnTe₃, in space group Cmce."]}, "run_times": {"this_property": ["The learned potential PET-OMat, first guess at the structure, which DFT may not use (12 atoms): 13 s on 4 vCPUs (Intel Xeon).", "The learned potential PET-OMat, screening and relaxations of candidate slabs, 4 runs (at most 128 atoms): from 37 s (1 face) to 3.6 min (14 faces) on 16 vCPUs, summing to 6.0 min.", "r²SCAN+rVV10 relaxation in a fixed cell, 6 runs (cell with vacuum): from 18 s (24 atoms, 6 k-points, 5 steps) to 32 s (36 atoms, 6 k-points, 4 steps) on 16 vCPUs (AMD EPYC), summing to 2.5 min.", "r²SCAN+rVV10 single point, 7 runs: from 8 s (12 atoms, 45 k-points) to 24 s (36 atoms, 9 k-points, cell with vacuum) on 16 vCPUs (AMD EPYC), summing to 2.0 min.", "r²SCAN+rVV10 single point, 5 runs: from 14 s (12 atoms, 3×3×3 k-mesh) to 35 s (24 atoms, 4 k-points, cell with vacuum) on 4 vCPUs (AMD EPYC), summing to 2.2 min.", "r²SCAN+rVV10 single point with band energies, 3 runs (36 atoms, 9 k-points, bands at 20 k-points, cell with vacuum): 43 to 49 s each on 16 vCPUs (AMD EPYC), summing to 2.2 min.", "r²SCAN+rVV10 single point with band energies, 2 runs (12 atoms, bands at 1 k-point): 14 s (3×3×3 k-mesh) and 15 s (36 k-points) on 4 vCPUs (AMD EPYC).", "HSE06 single point with band energies (12 atoms, 36 k-points, bands at 2 k-points): 21 s on 32 vCPUs (AMD EPYC).", "HSE06 single point, 3 runs (24 atoms, 4 k-points, cell with vacuum): 43 to 57 s each on 16 vCPUs (AMD EPYC), summing to 2.6 min.", "Together these used 4.5 vCPU-hours.", "These runs were for 3 cuts of its faces together."]}}